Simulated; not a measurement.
{"formula": "Mg2Rh5BeB2", "space_group": "P4/mbm", "property": "electric field gradients and quadrupole couplings", "method": {"name": "r²SCAN", "program": "dft", "known_error": "In our tests on 74 crystals, 83 quadrupole couplings of various elements lay typically 10% from the measured ones, and within 25% four times in five, though small ones can be far off."}, "notes": ["The gradients are for atoms at rest. Vzz is the tensor's principal value of largest size. A coupling is the size of eQVzz/h, for the isotope's tabulated quadrupole moment Q (Stone, IAEA, INDC(NDS)-0833, 2021). A site's number counts its element's sites in the structure's order."], "caution": "Some of these results are doubtful; see the notes after them.", "structure": {"cell": {"a": 9.141, "c": 2.867}, "sites": [["Mg", "4g", 0.1752, 0.6752, 0], ["Rh", "2c", 0, 0.5, 0.5], ["Rh", "8j", 0.0702, 0.2073, 0.5], ["Be", "2a", 0, 0, 0], ["B", "4g", 0.37, 0.87, 0]], "relaxed_in": "r²SCAN", "starting_structure": "a calculated one from the Materials Cloud three-dimensional crystals database, as copied in the data set Massive Atomic Diversity"}, "values": {"sites": {"Mg": {"Vzz_1e21_V_per_m2": -0.68, "asymmetry": 0.02, "isotope": "25Mg", "quadrupole_coupling_size_MHz": 3.26, "highest_NQR_line_MHz": 0.979}, "Rh1": {"Vzz_1e21_V_per_m2": -5.12, "asymmetry": 0.02}, "Rh2": {"Vzz_1e21_V_per_m2": -1.41, "asymmetry": 0.51}, "Be": {"Vzz_1e21_V_per_m2": 0.04, "asymmetry": 0.0, "isotope": "9Be", "quadrupole_coupling_size_MHz": 0.053, "highest_NQR_line_MHz": 0.026}, "B": {"Vzz_1e21_V_per_m2": 0.28, "asymmetry": 0.24, "Vzz_axis": "at right angles to c", "isotope": "11B", "quadrupole_coupling_size_MHz": 0.277, "highest_NQR_line_MHz": 0.14}}}, "ground_state": {"method": "r²SCAN", "program": "dft", "energy_above_hull_meV_per_atom": 0, "magnetic_order": "none"}, "notes_on_the_results": {"notes": ["By Löwdin's projections, B's p orbital along the axis of Vzz holds 0.89 electrons, and the two across it 0.85 each on average. These counts move charge from anions to cations, so they compare only between sites with like neighbours, and to about 0.03 electron. In our tests an imbalance of under 0.2 electron followed the gradient poorly.", "At Mg, Rh1, Rh2 and Be, a coarser mesh of k-points may change the gradient by up to a quarter, or by 0.04 × 10²¹ V/m² where it is small."]}, "run_times": {"this_property": ["r²SCAN single point with electric field gradients, 2 runs (20 atoms): 11 s (352 k-points) and 16 s (750 k-points) on 16 vCPUs (AMD EPYC).", "r²SCAN single point (20 atoms, 352 k-points): 16 s on 16 vCPUs (AMD EPYC).", "Together these used 11 vCPU-minutes."]}}